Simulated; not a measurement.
{"formula": "Cs4CeY3Se8", "space_group": "R-3m", "property": "band gap", "method": {"name": "HSE06, without phonons or spin–orbit coupling", "program": "dft", "known_error": "We have no test on such magnets, and in our tests on 44 magnetic insulators of 3d metals HSE06 missed the measured gap by 0.7 eV on average."}, "notes": ["Whether the gap is direct is left open, since the calculated cell is nearly 4 copies of a smaller one, whose bands it folds together.", "The remaining notes are on the crystal's structure and ground state.", "r²SCAN leaves the 4f electron of trivalent Ce at the Fermi level, which can make an insulator a metal. A partly filled 4f shell has several states in r²SCAN, and a calculation can end in one that is up to 0.1 eV per atom above the lowest.", "r²SCAN+rVV10 can choose the wrong magnetic order, or give one to a crystal that really has none."], "caution": "The crystal's structure or ground state is in some doubt; see the notes after the results.", "values": {"band_gap_eV": 2.67, "gap_type": null, "least_direct_gap_eV": null}, "structure": {"cell": {"a": 8.527, "c": 24.95}, "sites": [["Cs", "3a", 0, 0, 0], ["Cs", "9e", 0.5, 0, 0], ["Ce", "3b", 0, 0, 0.5], ["Y", "9d", 0.5, 0, 0.5], ["Se", "6c", 0, 0, 0.2287], ["Se", "18h", 0.1625, 0.8375, 0.1038]], "relaxed_in": "r²SCAN+rVV10", "starting_structure": "a calculated one from the Alexandria database"}, "ground_state": {"method": "r²SCAN+rVV10", "program": "dft", "energy_above_hull_meV_per_atom": 4, "band_gap_eV": 0.72, "magnetic_order": "ferromagnetic", "kind_of_order_is_decided_in_this_method": false}, "notes_on_the_results": {"notes": ["The remaining notes are on the crystal's structure and ground state.", "The magnetic order is undecided, since the lowest states are too close to rank with confidence. The spins lie 8.5 Å or more apart and hardly couple, so they would be paramagnetic at all but the lowest temperatures."]}, "run_times": {"this_property": ["HSE06 single point with band energies (16 atoms, 16 k-points, bands at 4 k-points, spin-polarised): 6.3 min on 16 vCPUs (Intel Xeon)."]}}